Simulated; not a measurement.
{"formula": "YTa3N6", "space_group": "P2_1/m", "property": "surface energy and band edges", "of": {"face": "(1 0 -1)", "termination": "N, with Ta at 0.42 Å beneath it as cut"}, "method": {"name": "r²SCAN on a slab, with HSE06 for the band edges that are marked so", "program": "dft", "known_error": "In our tests on ten faces, ionisation energies were on average 0.4 eV off in HSE06 and 0.8 in r²SCAN, and up to 1.1 and 1.7 too low (MgO), and seven faces' affinities 0.3 and 0.4 eV off on average, and up to 0.9 and 1.2; the surface energy is untested."}, "notes": ["The band edges are the crystal's own, and leave out the face's states in the gap.", "The cut breaks 18.5 Ta–N (2.05 to 2.23 Å) and 6.2 Y–N (3.03 Å) bonds per nm², for the two new faces together.", "The slab is bare and stoichiometric. A learned potential (PET-OMat) chose its cut and starting positions, from which r²SCAN relaxed it, with its middle held. A reconstruction may have been missed.", "The values leave out spin–orbit coupling."], "caution": "Some of these results are doubtful; see the notes after them.", "values": {"surface_energy_J_per_m2": 1.62, "ionisation_energy_eV": 5.15, "electron_affinity_eV": 4.31, "ionisation_energy_hse06_eV": 5.51, "electron_affinity_hse06_eV": 4.21, "gap_at_face_eV": 0.53, "filled_surface_states_above_valence_top_eV": 0.31, "tensile_surface_stress_averaged_over_directions_N_per_m": 0.3, "outer_atoms_move_out_from_slab_middle_A": {"N": -0.27}}, "structure": {"cell": {"a": 8.531, "b": 3.151, "c": 8.862, "beta": 107.64}, "sites": [["Y", "2e", 0.0761, 0.25, 0.1959], ["Ta", "2e", 0.1641, 0.25, 0.5853], ["Ta", "2e", 0.4849, 0.25, 0.3273], ["Ta", "2e", 0.6807, 0.25, 0.0098], ["N", "2e", 0.1389, 0.25, 0.9496], ["N", "2e", 0.3866, 0.25, 0.5332], ["N", "2e", 0.4719, 0.25, 0.0956], ["N", "2e", 0.6928, 0.25, 0.767], ["N", "2e", 0.7542, 0.25, 0.2732], ["N", "2e", 0.9259, 0.25, 0.5918]], "relaxed_in": "r²SCAN", "starting_structure": "a calculated one from the Alexandria database", "slab": {"atoms": 60, "thickness_A": 21.0, "surface_cell": {"a": 3.15, "b": 10.27, "gamma": 90.0}}}, "ground_state": {"method": "r²SCAN", "program": "dft", "energy_above_hull_meV_per_atom": 58, "magnetic_order": "none"}, "notes_on_the_results": {"notes": ["Another cut of this face, which the learned potential puts about as low or lower, wasn't calculated to the end or failed a check.", "The remaining notes are on the crystal's structure and ground state.", "At its size, the gap in r²SCAN is typically 20 to 40% too narrow, by our tests, and can be under half the real one."]}, "run_times": {"this_property": ["The learned potential PET-OMat, first guess at the structure, which DFT may not use (20 atoms): 14 s on 4 vCPUs (AMD EPYC).", "The learned potential PET-OMat, screening and relaxations of candidate slabs, 3 runs (at most 128 atoms): from 2.6 min (1 face) to 8.8 min (13 faces) on 16 vCPUs (AMD EPYC), summing to 14 min.", "r²SCAN relaxation in a fixed cell (80 atoms, 7 k-points, cell with vacuum, 9 steps): 48 s on 16 vCPUs (AMD EPYC).", "r²SCAN single point (80 atoms, 18 k-points, cell with vacuum): 4 s on one H100 GPU.", "r²SCAN single point (20 atoms, 216 k-points): 36 s on 4 vCPUs (Intel Xeon Platinum 8488C).", "r²SCAN single point, 2 runs: 40 s (40 atoms, 504 k-points) and 60 s (20 atoms, 1,080 k-points) on 16 vCPUs.", "r²SCAN relaxation in a fixed cell, 4 runs (cell with vacuum): from 28 s (40 atoms, 21 k-points, 8 steps) to 77 s (80 atoms, 12 k-points, 10 steps) on 16 vCPUs (AMD EPYC), summing to 3.5 min.", "r²SCAN single point, 11 runs: from 9 s (20 atoms, 135 k-points) to 6.2 min (120 atoms, 63 k-points, cell with vacuum) on 16 vCPUs (AMD EPYC), summing to 16 min.", "r²SCAN single point (40 atoms, 12 k-points, cell with vacuum): 38 s on 4 vCPUs (AMD EPYC).", "r²SCAN single point with band energies, 2 runs (cell with vacuum): 47 s (60 atoms, 27 k-points, bands at 23 k-points) and 2.3 min (120 atoms, 18 k-points, bands at 16 k-points) on 16 vCPUs (AMD EPYC).", "r²SCAN single point with band energies, 2 runs (20 atoms, bands at 1 k-point): 13 s (70 k-points) and 16 s (108 k-points) on 4 vCPUs (AMD EPYC).", "HSE06 single point with band energies (20 atoms, 70 k-points, bands at 1 k-point): 25 s on 16 vCPUs (AMD EPYC).", "HSE06 single point (20 atoms, 70 k-points): 2.1 min on 16 vCPUs (AMD EPYC).", "HSE06 single point, 2 runs (cell with vacuum): 78 s (40 atoms, 12 k-points) and 3.4 min (80 atoms, 6 k-points) on 16 vCPUs (AMD EPYC).", "Together these used 13 vCPU-hours and 4 s of an H100.", "These runs were for 5 cuts of its faces together."]}}